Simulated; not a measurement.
{"formula": "V2Ru3Si", "space_group": "Cmmm", "property": "magnetic ground state among collinear orders", "method": {"name": "r²SCAN", "program": "dft", "known_error": "On metals of V to Ni other than oxides and halides in our tests, it told rightly whether a magnet has a net moment or is an antiferromagnet in 82 of 96, made strong magnets' net moments 14% too large on average, and gave moments to 13 of 22 that have no magnetic order. Its competing phases and elements may have used any of our builds. Put on one zero, their energies agreed within 0.13 meV per atom in nine of ten, but about one magnetic run in fifty ended in another state."}, "notes": ["The moments are spins alone, and a site's is that within a sphere whose radius is about 0.4 of its atom's shortest bond.", "A label such as V1 counts that element's sites, in the structure's order.", "The polarisation is averaged over about 0.1 eV.", "Moments that are too large can reverse the polarisation's sign, as they do in iron.", "In our tests r²SCAN made most magnetic metals' net moments too large, a few by over half. A weak moment can be several times too large, and even a large one may not be real."], "caution": "Some of these results are doubtful; see the notes after them.", "values": {"magnetic_order": "ferromagnetic", "kind_of_order_is_decided_in_this_method": true, "net_moment_μB_per_formula_unit": 1.65, "magnetisation_T": 0.25, "site_moments_μB": {"V1": 1.08, "V2": 0.47, "V3": 0.89, "Ru1": -0.07, "Ru2": -0.06}, "spin_polarisation_at_fermi_level_percent": 59, "list_of_orders": [{"order": "parallel spins", "energy_meV_per_magnetic_atom": 0}, {"order": "spins opposed in all of the V3–V3 pairs at 2.95 Å, none of the V1–V3 pairs at 2.95 Å, none of the V1–V2 pairs at 2.99 Å and none of the V1–V1 pairs at 5.99 Å (0.3 to 1.1 μB on V)", "energy_meV_per_magnetic_atom": 15.0}, {"order": "spins opposed in all of the V3–V3 pairs at 2.95 Å, none of the V1–V3 pairs at 2.95 Å, half of the V1–V2 pairs at 2.99 Å and all of the V1–V1 pairs at 5.99 Å (0.2 to 1.1 μB on V)", "energy_meV_per_magnetic_atom": 18.4}]}, "structure": {"cell": {"a": 4.172, "b": 12.523, "c": 5.987}, "sites": [["V", "2a", 0, 0, 0], ["V", "2d", 0, 0, 0.5], ["V", "4i", 0, 0.3333, 0], ["Ru", "4l", 0, 0.5, 0.2578], ["Ru", "8n", 0, 0.1694, 0.2615], ["Si", "4j", 0, 0.337, 0.5]], "relaxed_in": "r²SCAN", "starting_structure": "a calculated one from the Alexandria database"}, "ground_state": {"method": "r²SCAN", "program": "dft", "energy_above_hull_meV_per_atom": 23}, "notes_on_the_results": {"notes": ["By their coarse meshes of k-points, the list's energies can be several meV off.", "This is the lowest state found from 20 collinear starts. The list's distances and energies, per magnetic atom, are from rougher runs with fewer k-points, on the structure relaxed from parallel spins. With the two compared states relaxed and with the full k-points, the best other state lies 10.5 meV per magnetic atom higher. The list leaves out further states, from +18.6 up. The atoms that count as magnetic here are 3/4 of the V."]}}